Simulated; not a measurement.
{"formula": "C18H12CuIN6S2", "space_group": "P-1", "property": "band gap under pressure", "method": {"name": "r²SCAN+rVV10, from cells of slightly less and more volume with the shape and atoms relaxed, at 0 K", "program": "dft", "known_error": "In our tests of r²SCAN on nine mostly stiff crystals without moments, the gap's dE/d ln V was on average 1.0 eV from the measured one and its dE/dP 7 meV per GPa, though a soft crystal's error per GPa can be many times that."}, "notes": ["Its molecules, chains or layers are only weakly bound to one another, so the modulus, and any slope per GPa, is rough.", "The slopes leave out spin–orbit coupling, which can change them.", "The remaining notes are on the crystal's structure and ground state.", "r²SCAN binds monovalent Cu in halides too weakly against divalent Cu and the metal, by 0.3 to 0.5 eV for each Cu atom in our tests against measurement. So it makes the real CuCl, CuBr and CuI unstable, and halides with less Cu too stable.", "r²SCAN+rVV10 puts Cu's and Ag's filled d levels too high, so such a compound's gap is typically 0.6 to 1.1 eV too narrow, and can close."], "caution": "Some of these results are doubtful; see the notes after them.", "structure": {"cell": {"a": 8.398, "b": 10.652, "c": 11.77, "alpha": 99.32, "beta": 107.79, "gamma": 96.82}, "sites": [["Cu", "2i", 0.1124, 0.074, 0.0987], ["C", "2i", 0.051, 0.3199, 0.2124], ["C", "2i", 0.0588, 0.6837, 0.5091], ["C", "2i", 0.0581, 0.4522, 0.2405], ["C", "2i", 0.1016, 0.7653, 0.4384], ["C", "2i", 0.1297, 0.5301, 0.1788], ["C", "2i", 0.1847, 0.339, 0.0708], ["C", "2i", 0.1944, 0.4727, 0.0913], ["C", "2i", 0.2245, 0.9216, 0.2847], ["C", "2i", 0.2686, 0.7793, 0.4366], ["C", "2i", 0.2703, 0.5465, 0.0195], ["C", "2i", 0.3228, 0.639, 0.5645], ["C", "2i", 0.3208, 0.6805, 0.051], ["C", "2i", 0.3334, 0.8642, 0.3673], ["C", "2i", 0.3564, 0.5455, 0.8546], ["C", "2i", 0.3895, 0.7388, 0.9754], ["C", "2i", 0.4449, 0.0276, 0.2391], ["C", "2i", 0.4378, 0.0268, 0.6816], ["C", "2i", 0.4931, 0.1098, 0.6168], ["N", "2i", 0.1142, 0.2634, 0.1292], ["N", "2i", 0.1685, 0.6197, 0.5737], ["N", "2i", 0.2773, 0.0013, 0.2209], ["N", "2i", 0.2906, 0.4783, 0.9201], ["N", "2i", 0.3793, 0.7148, 0.5004], ["N", "2i", 0.4067, 0.672, 0.8746], ["H", "2i", -0.0102, 0.2551, 0.2549], ["H", "2i", 0.002, 0.4914, 0.307], ["H", "2i", 0.008, 0.815, 0.3875], ["H", "2i", 0.0691, 0.3323, 0.4864], ["H", "2i", 0.088, 0.9031, 0.2653], ["H", "2i", 0.1296, 0.6332, 0.1955], ["H", "2i", 0.2346, 0.2912, 0.0042], ["H", "2i", 0.3102, 0.738, 0.1321], ["H", "2i", 0.3048, 0.0034, 0.6722], ["H", "2i", 0.4318, 0.8425, 0.9955], ["H", "2i", 0.406, 0.1538, 0.5535], ["H", "2i", 0.4843, 0.0941, 0.1879], ["S", "2i", 0.3675, 0.4424, 0.7228], ["S", "2i", 0.4843, 0.5615, 0.6441], ["I", "2i", 0.1903, 0.022, 0.8961]], "relaxed_in": "r²SCAN+rVV10", "starting_structure": "a measured one from the Crystallography Open Database"}, "values": {"gap_slope_with_pressure_meV_per_GPa": 16.9, "gap_slope_with_log_volume_eV": -0.16, "least_direct_gap_slope_with_log_volume_eV": -0.32, "hydrostatic_bulk_modulus_GPa": 9.6}, "ground_state": {"method": "r²SCAN+rVV10", "program": "dft", "energy_above_hull_meV_per_atom": 252, "band_gap_eV": 0.98, "band_gap_with_spin_orbit_eV": 0.95, "magnetic_order": "none"}, "notes_on_the_results": {"notes": ["With 2% less and more volume (steps of 0.02 in ln V), and the shape and atoms relaxed, the pressure changes by +0.21 and −0.18 GPa, which is a bulk modulus of 9.6 GPa. Each 1% of volume changes a by 0.39%, b by 0.23% and c by 0.16%, and the angles too.", "The r²SCAN+rVV10 gap changes by +5 meV when squeezed and by −1 meV when stretched, so dE/d ln V is −0.16 eV and dE/dP is 16.9 meV per GPa. The two sides differ, so that slope is rough.", "The least direct gap changes by +9 meV when squeezed and by −4 meV when stretched, so its dE/d ln V is −0.32 eV and its dE/dP is 33.0 meV per GPa. The two sides differ, so that slope is rough.", "A slope of under 1 eV in the volume is within the method's error, so even its sign is unsure."]}, "run_times": {"this_property": ["r²SCAN+rVV10 relaxation in a fixed cell, 9 runs (80 atoms, 45 k-points): from 29 s (1 step) to 4.3 min (9 steps) on 16 vCPUs, summing to 22 min.", "r²SCAN+rVV10 single point with band energies, 3 runs (80 atoms, 36 k-points): from 25 s (bands at 29 k-points) to 54 s (bands at 53 k-points) on 16 vCPUs, summing to 1.9 min.", "Together these used 6.4 vCPU-hours."]}}